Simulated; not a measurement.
{"formula": "Ru2AlSn", "space_group": "P4/mmm", "property": "Mössbauer parameters", "of": {"nucleus": "119Sn"}, "method": {"name": "r²SCAN", "program": "dft", "known_error": "In our tests its isomer shifts missed 27 measured ones by 0.12 mm/s on average, and its splittings were typically a quarter off, and too large for tin(II)."}, "notes": ["The parameters are for atoms at rest. Velocities are for the γ ray of 23.87 keV. The splitting has the sign of eQVzz, for the excited level's tabulated quadrupole moment Q of −132 mb (Stone, IAEA, INDC(NDS)-0833, 2021).", "The isomer shift is against CaSnO₃ or SnO₂, from the density at the nucleus by a straight line that is fitted to the measured shifts of 27 sites. How well it ranks similar crystals hasn't been tested.", "Spin–orbit coupling is left out, which can move the gradients at and beside Sn. In our tests it moved some heavy elements' by next to nothing, and Bi's in Bi₂Se₃ by over half."], "values": {"sites": {"Sn": {"isomer_shift_mm_per_s": 1.09, "quadrupole_splitting_mm_per_s": 0.15, "Vzz_1e21_V_per_m2": -1.83, "asymmetry": 0, "Vzz_axis": "along c"}}}, "structure": {"cell": {"a": 3.098, "c": 6.162}, "sites": [["Ru", "2g", 0, 0, 0.2395], ["Al", "1c", 0.5, 0.5, 0], ["Sn", "1d", 0.5, 0.5, 0.5]], "relaxed_in": "r²SCAN", "starting_structure": "a calculated one from the Alexandria database"}, "ground_state": {"method": "r²SCAN", "program": "dft", "energy_above_hull_meV_per_atom": 28, "magnetic_order": "none"}, "notes_on_the_results": {"notes": ["By Löwdin's projections, Sn's valence shell holds 1.11 s and 2.57 p electrons, of which the p orbital along the axis of Vzz holds 0.86 electrons, and the two across it 0.85 each on average. These counts move charge from anions to cations, so they compare only between sites with like neighbours, and to about 0.03 electron. In our tests an imbalance of under 0.2 electron followed the gradient poorly. In a few test crystals an s electron was worth about +3.6 mm/s of shift, and a p electron −0.4.", "The remaining notes are on the crystal's structure and ground state.", "Another structure of this formula, one built by analogy with a form of Ru₂AlGe, in space group Fm-3m, lies 24 meV per atom below the crystal."]}, "run_times": {"this_property": ["r²SCAN single point with electric field gradients (4 atoms, 16,848 k-points): 14 s on 16 vCPUs (Intel Xeon).", "r²SCAN single point with electric field gradients (4 atoms, 6,498 k-points): 26 s on 4 vCPUs (Intel Xeon).", "r²SCAN single point (4 atoms, 3,584 k-points): 24 s on 4 vCPUs (Intel Xeon).", "Together these used 7.1 vCPU-minutes."]}}